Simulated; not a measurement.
{"formula": "CaPd5In7", "space_group": "Imm2", "property": "optical response and colour of a metal", "method": {"name": "r²SCAN", "program": "dft", "known_error": "In our tests on 21 metals, its reflectance near 633 nm missed the measured one by 4 percentage points in the median, but by 19 to 28 in copper, TiN and AuAl₂, and in an earlier test by 38 in VN."}, "notes": ["The spectrum is that of independent particles, without local fields or spin–orbit coupling. The free electrons' damping isn't calculated, but taken as 0.1 eV. The transitions between bands are smeared by 0.1 eV, and their lifetimes, which would smooth peaks and dips, are left out.", "A reflectance is a flat surface's at normal incidence, and the colour is that of its mirror reflection in daylight. They and ε are means over polarisations. The film is free-standing and has that mean ε, and the sunlight is AM1.5G. The sphere is far smaller than the wavelength, and a value for a range is a mean over photon energy.", "The lowest plasmon is taken as the first energy at which ε₁ rises through zero with an ε₂ under 2, or under 5 if that zero is sharp. The strongest peak of energy loss can lie far higher. Over 8 eV ε₁ often grazes zero, so the plasmon can be many eV wide, and another zero could have counted. Its energy hasn't been tested against measurement."], "values": {"unscreened_plasma_energy_of_free_electrons_eV": 3.83, "least_unscreened_plasma_energy_over_polarisations_eV": 3.37, "polarisation_of_plasmon_and_onset": "along c", "lowest_plasmon_eV": 11.66, "interband_onset_eV": null, "reflectance_percent": {"450 nm": 52, "550 nm": 57, "633 nm": 65, "650 nm": 66}, "permittivity_at_633_nm": {"ε1": -9.7, "ε2": 15}, "interband_ε2": {"0.5 eV": 100, "0.75 eV": 76, "1 eV": 51, "1.25 eV": 31, "1.5 eV": 24, "2 eV": 14, "3 eV": 11, "5 eV": 6.3}, "plasmonic_quality_−ε1/ε2_at_633_nm": 0.66, "colour_CIELAB": {"L*": 81, "a*": 3, "b*": 6, "C*": 7}, "sunlight_absorbed_by_an_opaque_piece_percent": 34, "daylight_through_a_10_nm_film_percent": 31, "width_of_hyperbolic_range_eV": 0.0, "absorption_of_a_small_sphere_in_water_um2_per_um3": {"400 to 700 nm": 20, "700 to 1350 nm": 4.1}, "mean_interband_ε2_from_800_to_2500_nm": 53}, "structure": {"cell": {"a": 5.738, "b": 9.657, "c": 9.329}, "sites": [["Ca", "2a", 0, 0, 0], ["Pd", "2b", 0, 0.5, 0.2574], ["Pd", "8e", 0.2471, 0.2623, 0.7386], ["In", "2a", 0, 0, 0.3502], ["In", "2a", 0, 0, 0.6637], ["In", "2b", 0, 0.5, 0.7266], ["In", "4d", 0, 0.3069, 0.4766], ["In", "4d", 0, 0.3391, 0.0078]], "relaxed_in": "r²SCAN", "starting_structure": "a calculated one from the Alexandria database"}, "ground_state": {"method": "r²SCAN", "program": "dft", "energy_above_hull_meV_per_atom": 66, "magnetic_order": "none"}, "notes_on_the_results": {"notes": ["The free electrons' plasma energy is 3.83 eV (3.7 along a, 3.4 along b and 4.3 along c). The plasmon is given for light polarised along c, where the crystal conducts best. With the transitions between bands, the lowest plasmon lies at 11.66 eV, where that polarisation's ε₁ rises through zero and ε₂, with the free electrons' part, is 0.97.", "For light polarised along c, the ε₂ of the transitions between bands is already over 1 at 0.3 eV, the lowest energy that is looked at, so no onset is given. A clear window, in which it stays under 1 just above the plasmon, is looked for only where the plasmon lies under 5 eV.", "At 633 nm, by axis, ε is −5.7 + 16i along a, −9.5 + 14i along b and −14 + 15i along c. Depending on the polarisation, it reflects 58% along a, 65% along b and 71% along c, a contrast of 13 points.", "The absorption of a small sphere of it in water has no strong, clear peak between 0.5 and 5 eV, but rises to 81 μm² per μm³ by 5 eV. The sphere's plasmon needs ε₁ near −3.5 and a small ε₂."]}, "run_times": {"this_property": ["r²SCAN single point with independent-particle optics (13 atoms, 256 k-points, 128-point k-mesh for the optics, 202 bands, k·p interpolation between the k-points): 5.0 min on 4 vCPUs (Intel Xeon)."]}}